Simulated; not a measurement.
{"formula": "KOs2O6", "space_group": "Fd-3m", "property": "relaxed structure and ground state", "method": {"name": "PBE+D3", "program": "dft", "in_general": "The crystal is relaxed with density functional theory in a plane-wave PAW code, using PBE+D3, with spin. That is PBE, a GGA functional, with the D3(BJ) correction for dispersion forces. DFT starts from a learned potential's guess (PET-MAD or PET-OMat) where that lies near the starting structure, and from the starting structure too where the guess goes far. A few collinear magnetic orders are tried wherever a moment survives, and the relaxation keeps the starting symmetry unless such an order lowers it. All this is at 0 K, for perfectly ordered crystals, without zero-point energy, spin–orbit coupling or a Hubbard U."}, "values": {"volume_Å3_per_atom": 14.49, "density_g_per_cm3": 6.57, "formation_energy_eV_per_atom": -1.214, "band_gap_eV": 0.0, "magnetic_order": "none"}, "structure": {"origin_choice": 2, "cell": {"a": 10.141}, "sites": [["K", "8a", 0.125, 0.125, 0.125], ["Os", "16d", 0.5, 0.5, 0.5], ["O", "48f", 0.4339, 0.125, 0.125]], "relaxed_in": "PBE+D3", "starting_structure": "a measured one from the Crystallography Open Database", "before_relaxation": {"space_group": "Fd-3m", "origin_choice": 2, "cell": {"a": 10.086}, "sites": [["K", "8a", 0.125, 0.125, 0.125], ["Os", "16d", 0.5, 0.5, 0.5], ["O", "48f", 0.436, 0.125, 0.125]]}}, "measured": ["Measured at an unlisted temperature: a = 10.086 Å (Journal of Solid State Chemistry 179, 336, 2006; COD 1529026). The relaxed volume is 1.6% larger. In the measured cell, the relaxed fractional coordinates put every atom within 0.03 Å of its measured place."], "notes_on_the_results": {"notes": ["Relaxed KOs₂O₆: space group Fd-3m, 18 atoms in the primitive cell, 14.49 Å³ per atom, 6.57 g/cm³", "Neighbours: K has 18 O (6 at 3.13 and 12 at 3.63 Å). Os has 6 O at 1.91 Å [OsO₆ octahedron]. O has 2 Os at 1.91 Å (139° apart) and 3 K (1 at 3.13 and 2 at 3.63 Å). The shortest Os–Os distance is 3.59 Å.", "Formation energy: −1.214 eV per atom, from bcc K (space group Im-3m), hcp Os (space group P6_3/mmc) and O₂ molecules.", "Magnetism: no moments. No lower state came from starting with parallel or opposed spins.", "Band gap (PBE+D3): none, as the valence and conduction bands overlap, by at least 0.54 eV. The density of states at the Fermi level, averaged over about 0.1 eV, is 0.30 per eV per atom."]}, "run_times": {"this_calculation": ["PBE+D3 single point, 9 runs: from 4 s (18 atoms, 4×4×4 k-mesh, spin-polarised, light settings) to 28 s (36 atoms, 32 k-points, spin-polarised, light settings) on 4 vCPUs (AMD EPYC), summing to 1.9 min.", "PBE+D3 relaxation (18 atoms, 6×6×6 k-mesh, 5 steps): 10 s on 4 vCPUs (AMD EPYC).", "PBE+D3 single point with band energies, 3 runs (18 atoms, 6×6×6 k-mesh): from 6 s (bands at 6 k-points) to 10 s (bands at 47 k-points) on 4 vCPUs (AMD EPYC), summing to 24 s.", "PBE+D3 single point with band energies (18 atoms, 6×6×6 k-mesh, bands at 109 k-points): 14 s on 16 vCPUs (Intel Xeon).", "s-dftd3, D3 dispersion energies at several volumes (18 atoms): 1 s on 4 vCPUs (AMD EPYC).", "Together these used 14 vCPU-minutes."]}}